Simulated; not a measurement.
{"formula": "GaSe2", "space_group": "P-1", "property": "lattice thermal conductivity", "of": {"temperature_K": 600}, "method": {"name": "the phonons' Boltzmann equation with three-phonon, four-phonon and isotope scattering, and wave-like tunnelling between branches, on forces from r²SCAN+rVV10", "program": "The DFT code, phono3py 4.13 and FourPhonon 1.3, with our own scripts for the force constants", "known_error": "In our test of r²SCAN+rVV10 near 300 K on 14 crystals of layers or chains, and none of molecules, it was typically a factor of 1.4 from the measured value, and mostly too high."}, "notes": ["The conductivity is a mean over directions, for the perfect lattice as it is at 0 K, whether or not that survives to this temperature.", "The force constants were fitted to the forces in 244 randomly displaced supercells, with Born charges found by perturbation theory with r²SCAN.", "Across weak bonds the value is the least sure: in three layered crystals, other random supercells moved it by 11 to 24%, and the ratio of the best direction to the worst by up to 37%.", "The strongest bonds set the cubic forces' share, which says little of a loosely held atom.", "The carriers' medians are weighted by the heat that each mode carries, and that of the free path needn't be the product of the other two. These medians follow whichever modes still carry the heat, so more scattering can raise them.", "The carriers' speed along a direction is only its part that way, and the figures that name no direction are of the mean.", "Branches are counted from the lowest at each wavevector.", "The phonons' mesh has 1,989 wavevectors, and a listed mode's share of the heat is that of all its equivalent wavevectors together. The modes nearest Γ also stand for the longer waves that the mesh misses, so their shares, and those of the lowest frequencies, depend on the mesh. The four-phonon rates are sampled at random, so the lifetime and share of a mode that is scattered mostly that way can be far off.", "Tunnelling between branches is in the conductivity, and is left out of the shares of the heat and of the medians.", "The grains' walls are taken to scatter every phonon. The values by axis within one grain have the bulk crystal's tunnelling.", "An element's sites are numbered in the order in which the structure lists them.", "Wavevectors q are in the reciprocal axes of the conventional cell."], "caution": "The crystal's structure or ground state is in some doubt; see the notes after the results.", "structure": {"cell": {"a": 3.851, "b": 5.271, "c": 7.83, "alpha": 100.43, "beta": 96.9, "gamma": 96.34}, "sites": [["Ga", "2i", 0.2134, 0.5027, 0.3329], ["Se", "2i", 0.1622, 0.6969, 0.0879], ["Se", "2i", 0.3184, 0.779, 0.6308]], "relaxed_in": "r²SCAN+rVV10", "starting_structure": "a calculated one from the Alexandria database"}, "values": {"conductivity_W_per_m_K": 1.8, "conductivity_by_axis_W_per_m_K": {"a": 3.0, "b": 0.5, "c": 2.0}, "principal_conductivities_W_per_m_K": [0.43, 2.0, 3.0], "isotopically_pure_conductivity_W_per_m_K": 1.8, "conductivity_in_100_nm_grains_W_per_m_K": 1.5, "conductivity_by_axis_within_one_100_nm_grain_W_per_m_K": {"a": 2.6, "b": 0.39, "c": 1.6}, "frequency_below_which_heat_is_carried_in_100_nm_grains_cm-1": {"50%": 48, "90%": 113}, "percent_of_heat_by_the_lowest_three_branches_in_100_nm_grains": 63, "lattice_thermal_diffusivity_mm2_per_s": 1.1, "isochoric_heat_capacity_MJ_per_m3_K": 1.59, "heat_carriers": {"median_free_path_nm": 9.7, "median_speed_km_per_s": 1.7, "median_lifetime_ps": 5.1, "percent_of_heat_capacity_that_carries_half_the_heat": 3.1}, "heat_carriers_along_the_best_direction": {"median_speed_km_per_s": 1.5, "median_lifetime_ps": 4.3, "percent_of_heat_capacity_that_carries_half_the_heat": 3.2}, "heat_carriers_along_the_worst_direction": {"median_speed_km_per_s": 0.89, "median_lifetime_ps": 12, "percent_of_heat_capacity_that_carries_half_the_heat": 0.39}, "frequency_below_which_heat_is_carried_cm-1": {"50%": 42, "90%": 103}, "percent_of_heat_by_frequency_cm-1": {"0 to 20": 16, "20 to 40": 32, "40 to 60": 23, "60 to 80": 14, "80 to 100": 4, "100 to 120": 5, "120 to 140": 2, "over 140": 4}, "percent_of_heat_by_branch": {"1": 20, "2": 25, "3": 23, "4": 10, "5": 8, "6": 1, "7 to 18": 13}, "modes_that_carry_the_most_heat": [{"branch": 3, "at": "q = (0, 0, 1/9)", "equivalent_wavevectors": 2, "frequency_cm-1": 20, "speed_km_per_s": 4.0, "lifetime_ps": 42, "percent_of_heat": 1.9}, {"branch": 2, "at": "q = (1/17, 0, −1/9)", "equivalent_wavevectors": 2, "frequency_cm-1": 16, "speed_km_per_s": 3.4, "lifetime_ps": 34, "percent_of_heat": 1.1}, {"branch": 3, "at": "q = (0, 1/13, −1/9)", "equivalent_wavevectors": 2, "frequency_cm-1": 21, "speed_km_per_s": 3.7, "lifetime_ps": 26, "percent_of_heat": 1.1}, {"branch": 3, "at": "q = (1/17, 0, 0)", "equivalent_wavevectors": 2, "frequency_cm-1": 21, "speed_km_per_s": 3.9, "lifetime_ps": 21, "percent_of_heat": 1.0}, {"branch": 2, "at": "q = (1/17, 0, 0)", "equivalent_wavevectors": 2, "frequency_cm-1": 10, "speed_km_per_s": 2.4, "lifetime_ps": 50, "percent_of_heat": 0.9}, {"branch": 3, "at": "q = (1/17, −1/13, 0)", "equivalent_wavevectors": 2, "frequency_cm-1": 22, "speed_km_per_s": 3.6, "lifetime_ps": 21, "percent_of_heat": 0.8}, {"branch": 3, "at": "q = (1/17, 0, −1/9)", "equivalent_wavevectors": 2, "frequency_cm-1": 22, "speed_km_per_s": 3.6, "lifetime_ps": 21, "percent_of_heat": 0.8}, {"branch": 1, "at": "q = (1/17, −1/13, 0)", "equivalent_wavevectors": 2, "frequency_cm-1": 8, "speed_km_per_s": 2.4, "lifetime_ps": 47, "percent_of_heat": 0.8}], "heat_capacity_weighted_anharmonic_linewidth_percent_of_frequency": 3.8, "that_linewidth_without_four_phonon_scattering_percent": 2.1, "cubic_forces_at_classical_thermal_displacements_percent_of_harmonic": 27, "four_phonon_percent_of_heat_carrying_phonons_scattering": 24, "tunnelling_percent_of_conductivity": 5}, "ground_state": {"method": "r²SCAN+rVV10", "program": "dft", "energy_above_hull_meV_per_atom": 89, "magnetic_order": "none"}, "notes_on_the_results": {"notes": ["The direction of the lowest principal value lies 3° from the normal to a and c.", "The conductivity would be 42% higher without four-phonon scattering, and 6% lower in the relaxation-time approximation.", "Our own correction for the longest sound waves, which phono3py's mesh samples poorly, gives 7% of the conductivity.", "Tunnelling isn't calculated again for the mean values without four-phonon scattering, with one isotope of each element and in grains, but is held at 0.10 W/(m K).", "By the fitted force constants, the lowest optical mode at Γ is 40 cm⁻¹, moving the atoms mostly along a, with 81% of its kinetic energy on Se (65% on Se1 and 16% on Se2) and 19% on Ga; and the lowest mode of the waves that double the cell, at q = (0, 1/2, 0), is 20 cm⁻¹, with 58% of its kinetic energy on Se (44% on Se2 and 14% on Se1) and 42% on Ga. Under 40 cm⁻¹ the fit can be off by tens of cm⁻¹, and can hide a weak instability.", "A separate calculation of its harmonic spectrum, by frozen waves, found no imaginary mode at its own wavevectors.", "The remaining notes are on the crystal's structure and ground state.", "At its size, the gap in r²SCAN+rVV10 is typically 20 to 40% too narrow, by our tests, and can be under half the real one."]}, "run_times": {"this_property": ["Drawing of randomly displaced supercells: 2 s on 4 vCPUs (AMD EPYC).", "r²SCAN+rVV10 single point, 116 runs: from 6 s (30 atoms, 2×2×2 k-mesh) to 24 s (24 atoms, 20 k-points) on 16 vCPUs, summing to 23 min.", "r²SCAN+rVV10 single point, 132 runs: from 10 s (18 atoms, 12 k-points) to 33 s (24 atoms, 12 k-points) on 4 vCPUs (AMD EPYC), summing to 47 min.", "r²SCAN DFPT permittivity and Born charges with their ground state (6 atoms, 240 k-points, further k-points of its own for the field's response): 7.4 min on 4 vCPUs (Intel Xeon Platinum 8375C).", "phono3py and FourPhonon, phonon Boltzmann transport with three-phonon scattering and randomly sampled four-phonon processes, after a fit of force constants to given forces (6 atoms, 1,989 three-phonon q-points): 10 min on 16 vCPUs (AMD EPYC).", "Together these used 13 vCPU-hours."]}}